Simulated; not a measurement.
{"formula": "K2IrCl4F2", "space_group": "C2/m", "property": "effective masses", "method": {"name": "r²SCAN without spin–orbit coupling or phonons, as the bare bands' conductivity masses, averaged over each edge's carriers at 300 K", "program": "The DFT code and BoltzTraP2 26.3.1"}, "notes": ["A carrier's mass is the harmonic mean over directions.", "The distance to the next band is the least at one k-point, among the states within 0.1 eV of the edge.", "A density-of-states mass is that of one band with both spins which would hold as many carriers.", "Spin–orbit coupling on its heavy atoms can change the masses markedly.", "The moments are held in their order, which a real crystal may have lost at 300 K. Another order, even of nearly the same energy, can halve or double a heavy mass.", "Values are capped at 50 mₑ. A heavier mass is only rough, and the interpolation's noise can make it far too light.", "Coordinates of k are in the reciprocal axes of the conventional cell.", "The remaining notes are on the crystal's structure and ground state.", "The magnetic orders were compared without spin–orbit coupling, which is strong on Ir, and can change which is lowest.", "r²SCAN can choose the wrong magnetic order, or give one to a crystal that really has none."], "caution": "Some of these results are doubtful; see the notes after them.", "structure": {"cell": {"a": 11.23, "b": 6.881, "c": 6.87, "beta": 127.73}, "sites": [["K", "4i", 0.2508, 0, 0.7044], ["Ir", "2a", 0, 0, 0], ["Cl", "8j", 0.033, 0.2392, 0.797], ["F", "4i", 0.2133, 0, 0.2742]], "relaxed_in": "r²SCAN", "starting_structure": "a calculated one from the Alexandria database"}, "values": {"electron_mass_mₑ": 6.4, "electron_masses_by_direction_mₑ": {"along a": 3.6, "along b": 5.2, "normal to the ab plane": "over 50"}, "electron_density_of_states_mass_mₑ": 5.5, "effective_density_of_conduction_states_at_300_K_per_cm3": 3.3e+20, "conduction_bottom_at": "Γ", "distance_to_the_next_conduction_band_of_its_spin_eV": 2.03, "distance_to_the_conduction_bottom_of_the_other_spin_eV": 1.81, "hole_mass_mₑ": 3.9, "hole_masses_by_direction_mₑ": {"at 11° from the normal to the bc plane": 3.1, "along b": 3.5, "at 11° from c": 6.1}, "hole_density_of_states_mass_mₑ": 2.3, "effective_density_of_valence_states_at_300_K_per_cm3": 8.8e+19, "valence_top_at": "zone-boundary point k = (1, 0, 0)", "distance_to_the_next_valence_band_of_its_spin_eV": 0.42, "distance_to_the_valence_top_of_the_other_spin_eV": 0.27}, "ground_state": {"method": "r²SCAN", "program": "dft", "energy_above_hull_meV_per_atom": 12, "magnetic_order": "ferromagnetic", "kind_of_order_is_decided_in_this_method": false}, "notes_on_the_results": {"notes": ["Electrons, whose edge lies at Γ: 3.63 mₑ along a, 5.25 along b and 190 normal to the ab plane, with a harmonic mean of 6.36. Their density-of-states mass, that of one band with both spins which would hold as many carriers as all their valleys do, is 5.55 mₑ. At the edge's own wavevector, the next band of its spin lies 2.86 eV higher. Among the states within 0.1 eV of the edge, that vertical distance falls to about 2.03 eV. The other spin's edge lies about 1.81 eV higher.", "The gap of these bands, 0.22 eV, is well under HSE06's, 1.57, so their edges may be other states than the real ones, or have other shapes.", "The remaining notes are on the crystal's structure and ground state.", "The magnetic order is undecided, since the lowest states are too close to rank with confidence.", "The gap depends on the order: in r²SCAN and on the same k-points, another state, with opposed spins and no net moment, has a gap that is 0.14 eV wider.", "Without a U, the gap in r²SCAN of a compound with moments on an open d shell can be several times too narrow."], "on_the_method": {"known_error": "We have no test on magnets or on bands as narrow as its electrons' and holes', whose masses depend strongly on the functional, and whose real carriers often hop as small polarons."}}, "run_times": {"this_property": ["r²SCAN single point with band energies, 4 runs (9 atoms, 6×6×6 k-mesh, spin-polarised): from 10 s to 33 s (both of those: bands at 320 k-points) on 16 vCPUs, summing to 90 s.", "BoltzTraP2, band interpolation and Boltzmann transport (9 atoms, 5 bands, 306 irreducible k-points): 6 s on 4 vCPUs (AMD EPYC).", "Together these used 24 vCPU-minutes."]}}